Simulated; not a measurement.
{"formula": "BaAuSF", "space_group": "Cmme", "property": "point defect", "of": {"defect": "Au vacancy"}, "method": {"name": "r²SCAN supercell at one k-point, searched from several starting structures in PBEsol, corrected for its size, and set against HSE06's band edges", "program": "VASP 6.6.1, with our DFT code for the band edges and the permittivity, and pydefect 0.10.1 for the correction"}, "notes": ["Charges from +3 to −1 were calculated, in a supercell of 48 atoms whose images lie 9.9 Å apart. There, at one mean-value k-point, away from Γ, VASP relaxed 14 defect structures with PBEsol, and then, with r²SCAN, the best at each charge that the defect held. A relaxation stops, often at its first step in the second functional, once it is predicted to gain under 4 meV more in the first or 8 meV in the second, and that gain is counted. One that runs out of steps may have up to 50 meV left. The size correction (after Kumagai and Oba) uses a static permittivity of 10.0 to 11.9 by axis.", "Only the nearest neighbours are listed, so longer bonds may be left out.", "The remaining notes are on the crystal's structure and ground state.", "In our tests on compounds of Rh, Ir, Pd, Pt or Au with oxygen or a halogen, the gap in r²SCAN was typically 30 to 50% narrower than HSE06's, which may itself be too wide.", "With spin–orbit coupling a gap in r²SCAN is usually too narrow, so it needn't be nearer the real one than the gap without."], "caution": "Some of these results are doubtful; see the notes after them.", "values": {"host_band_gap_eV": 2.36, "stable_charges": [0, -1], "transition_levels": [{"charges": "0/-1", "above_valence_band_eV": 0.05, "below_conduction_band_eV": 2.31, "kind": "shallow acceptor"}], "formation_energy_with_fermi_level_at_valence_band_top_eV": {"+1": 1.62, "0": 0.92, "-1": 0.97}, "formation_energy_with_fermi_level_in_mid_gap_eV": -0.21, "growth_for_these_energies": {"favours_the_defect": "most", "chemical_potentials_from_elements_at_0_K_eV": {"Au": -0.29}, "in_equilibrium_with": ["solid BaSF"]}, "opposite_growth": {"chemical_potentials_from_elements_at_0_K_eV": {"Au": 0.0}, "in_equilibrium_with": ["elemental Au"], "adds_to_formation_energy_eV": 0.29}}, "structure": {"cell": {"a": 6.247, "b": 6.217, "c": 9.185}, "sites": [["Ba", "4g", 0, 0.25, 0.3389], ["Au", "4e", 0.25, 0.25, 0], ["S", "4g", 0, 0.25, 0.8078], ["F", "4b", 0.25, 0, 0.5]], "relaxed_in": "r²SCAN", "starting_structure": "a guess, made by putting other elements into another crystal's structure, and relaxing or resizing it with learned potentials"}, "ground_state": {"method": "r²SCAN", "program": "our DFT code", "energy_above_hull_meV_per_atom": 0, "magnetic_order": "none"}, "notes_on_the_results": {"notes": ["Aligned by the mean electrostatic potential, HSE06's valence-band top lies 0.37 eV below r²SCAN's, and its conduction-band bottom 0.08 eV above r²SCAN's, whose gap is 1.91 eV with the supercell's settings. These values leave out spin–orbit coupling, which narrows the ground state's gap by 0.19 eV. Unless it is said below, a deep level stays put while those edges move, so its depth changes by that edge's shift.", "The level (0/−1) is shallow: no deeper state of its hole was found by a search that began in PBEsol, and a hydrogen-like model with a calculated band mass of 0.43 free-electron masses binds it by roughly 0.05 eV. No positive state was found to be stable in the gap (though the crossing (+1/−1) lies only 0.33 eV inside the valence band).", "At a charge of −1, its 2 nearest S (at first 2.36 Å away) move about 0.2 Å outwards.", "At a charge of +1 it or the atoms near it can rearrange, but the best such structure that was found misses being stable by 0.70 eV where it comes nearest: one S atom nearby moves 1.3 Å towards the site, and then has 1 S at 2.14 Å and 1 Au at 2.33 Å, while one other S atom moves 1.3 Å towards the site.", "With the Fermi level at the valence-band top, the formation energy is 2.34 eV at a charge of +2. By these runs that charge is never stable, and in a larger cell the defect may not keep it.", "F₂ is taken as no richer than at 1000 K and 1 bar, and all else is at 0 K. With the Fermi level less than 1.39 eV below the conduction-band bottom its energy is below zero, so it would form until it had pushed the Fermi level back."], "on_the_method": {"known_error": "This sort of defect wasn't checked systematically, but donors' levels deeper than 0.1 eV were 0.4 eV from measured ones on average, and anion vacancies' 0.6 eV; formation energies were 0.5 eV off for Schottky and Frenkel pairs, nearly all in halides, and a like calculation of neutral oxygen vacancies was 0.8 eV off."}}, "run_times": {"this_property": ["Our DFT code, HSE06 single point with band energies (8 atoms, 75 k-points, bands at 2 k-points): 29 s on 16 vCPUs (AMD EPYC).", "Our DFT code, r²SCAN single point with band energies (8 atoms, 128 k-points, bands at 4 k-points): 15 s on 4 vCPUs (Intel Xeon).", "Our DFT code, r²SCAN DFPT Γ-point phonons, permittivity and Born charges with their ground state (8 atoms, 72 k-points, further k-points of its own for the field's response): 55 s on 16 vCPUs (AMD EPYC).", "pydefect, finite-size charge corrections, 16 runs: 2 s each on 4 vCPUs, summing to 32 s.", "Its runs, timed or not, include those on the perfect crystal, and any on an element, but not those behind its hull of competing phases."]}}